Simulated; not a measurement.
{"formula": "Ca3Ga3TaSi2O14", "space_group": "P321", "property": "relaxed structure and ground state", "method": {"name": "r²SCAN", "program": "VASP 6.6.1", "in_general": "The crystal is relaxed with density functional theory in VASP, a plane-wave PAW code, using r²SCAN, a meta-GGA functional, with spin. DFT starts from a learned potential's guess (PET-MAD or PET-OMat) where that lies near the starting structure, and from the starting structure too where the guess goes far. A few collinear magnetic orders are tried wherever a moment survives, and the relaxation keeps the starting symmetry unless such an order lowers it. All this is at 0 K, for perfectly ordered crystals, without zero-point energy, spin–orbit coupling, a Hubbard U or long-range dispersion forces. VASP gives the energies, forces and stresses, and our own optimiser moves the atoms and the cell, with the stress corrected for the finite cutoff."}, "structure": {"cell": {"a": 8.105, "c": 4.981}, "sites": [["Ca", "3e", 0.4236, 0, 0], ["Ga", "3f", 0.7451, 0, 0.5], ["Ta", "1a", 0, 0, 0], ["Si", "2d", "1/3", "2/3", 0.5516], ["O", "2d", "1/3", "2/3", 0.231], ["O", "6g", 0.0839, 0.2251, 0.2361], ["O", "6g", 0.1553, 0.6786, 0.6909]], "relaxed_in": "r²SCAN", "starting_structure": "a measured one from the Crystallography Open Database", "before_relaxation": {"space_group": "P321", "cell": {"a": 8.108, "c": 4.985}, "sites": [["Ca", "3e", 0.4241, 0, 0], ["Ga", "3f", 0.7457, 0, 0.5], ["Ta", "1a", 0, 0, 0], ["Si", "2d", "1/3", "2/3", 0.5502], ["O", "2d", "1/3", "2/3", 0.2305], ["O", "6g", 0.0849, 0.225, 0.2367], ["O", "6g", 0.1572, 0.6806, 0.6871]]}}, "values": {"volume_Å3_per_atom": 12.32, "density_g_per_cm3": 4.63, "formation_energy_eV_per_atom": -2.902, "cohesive_energy_eV_per_atom": 6.0, "band_gap_eV": 4.72, "least_direct_gap_eV": 4.82, "magnetic_order": "none"}, "measured": ["Measured at an unlisted temperature: a = 8.108 Å and c = 4.985 Å (Zeitschrift für Kristallographie - New Crystal Structures 218, 389, 2003; COD 8100499). The relaxed volume is 0.1% smaller. In the measured cell, the relaxed fractional coordinates put every atom within 0.03 Å of its measured place."], "notes_on_the_results": {"notes": ["Relaxed Ca₃Ga₃TaSi₂O₁₄: space group P321, 23 atoms in the primitive cell, 12.32 Å³ per atom, 4.63 g/cm³", "Neighbours: Ca has 8 O (4 at 2.35 to 2.37 and 4 at 2.68 to 2.87 Å). Ga has 4 O (2 at 1.84 and 2 at 1.86 Å) [GaO₄ tetrahedron, angles 102 to 127°]. Ta has 6 O at 1.98 Å [TaO₆ octahedron, angles 83 to 102°]. Si has 4 O (1 at 1.60 and 3 at 1.65 Å) [SiO₄ tetrahedron, angles 104 to 115°]. O1 has 1 Si at 1.60 Å and 3 Ca at 2.68 Å. O2 has 1 Ga at 1.84 Å, 1 Ta at 1.98 Å (Ga–O–Ta 116°) and 1 Ca at 2.35 Å. O3 has 1 Si at 1.65 Å, 1 Ga at 1.86 Å (Si–O–Ga 123°) and 2 Ca at 2.37 and 2.87 Å. The shortest Ga–Si distance is 3.08 Å, Ga–Ta 3.24 Å, Ca–Si 3.29 Å, Ca–Ta 3.43 Å, Ga–Ga 3.58 Å and Ca–Ga 3.60 Å.", "Formation energy: −2.902 eV per atom, from fcc Ca (space group Fm-3m), α-Ga (space group Cmce), bcc Ta (space group Im-3m), Si (space group Fd-3m) and O₂ molecules.", "Magnetism: no moments survive from a start with parallel spins.", "Band gap (r²SCAN): 4.72 eV, indirect, from a point near k = (0, 0, 0.33) to Γ. The least direct gap is 4.82 eV, at a point near k = (0.06, 0, 0). Here k is in the reciprocal axes of the conventional cell."]}, "run_times": {"this_calculation": ["The learned potential PET-MAD, first guess at the structure, which DFT may not use (23 atoms): 10 s on 4 vCPUs (AMD EPYC).", "VASP, r²SCAN single point, 2 runs (23 atoms): 9.2 min (72 k-points) and 12 min (36 k-points, spin-polarised, light settings) on 4 vCPUs (Intel Xeon).", "The learned potential PET-OMat, finite-difference Hessian to precondition DFT's relaxation (23 atoms): 13 s on 4 vCPUs (AMD EPYC).", "VASP, r²SCAN relaxation (23 atoms, 36 k-points, 2 steps): 4.5 min on 16 vCPUs (Intel Xeon).", "VASP, r²SCAN single point with band energies, 2 runs (23 atoms, 36 k-points): 4.8 min (bands at 19 k-points) and 9.0 min (bands at 90 k-points) on 16 vCPUs (AMD EPYC).", "Together these used 6.3 vCPU-hours."]}}